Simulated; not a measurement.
{"formula": "In3SeBr7", "space_group": "P3m1", "property": "relaxed structure and formation energy", "method": {"name": "r²SCAN+rVV10", "program": "dft", "known_error": "On layered crystals in our tests, it missed measured formation enthalpies by 0.08 eV per atom and volumes by 1.9% on average. Its competing phases and elements may have used any of our builds. Put on one zero, their energies agreed within 0.13 meV per atom in nine of ten, but about one magnetic run in fifty ended in another state."}, "notes": ["The hull is built from a list of measured and predicted phases of these elements, in the same method. Most of those were relaxed by a learned potential and then loosely by DFT, which in a few left the potential's cell as it was.", "A label such as Br1 counts that element's sites, in the structure's order.", "The formation energy is relative to fcc In, trigonal Se and solid Br₂.", "The gap of a halide in r²SCAN+rVV10 is typically 25 to 35% too narrow, by our tests."], "structure": {"cell": {"a": 7.76, "c": 6.272}, "sites": [["In", "3d", 0.1585, 0.8415, 0], ["Se", "1a", 0, 0, 0.2465], ["Br", "1b", "1/3", "2/3", 0.746], ["Br", "3d", 0.4974, 0.5026, 0.2299], ["Br", "3d", 0.8348, 0.1652, 0.7393]], "relaxed_in": "r²SCAN+rVV10", "before_relaxation": {"source": "a calculated one, made by putting other elements into a structure from the Materials Project or the Crystallography Open Database and relaxing it with the learned potential PET-OMat", "space_group": "P3m1", "cell": {"a": 7.943, "c": 7.223}, "sites": [["In", "3d", 0.158, 0.842, 0], ["Se", "1a", 0, 0, 0.2166], ["Br", "1b", "1/3", "2/3", 0.776], ["Br", "3d", 0.4949, 0.5051, 0.1992], ["Br", "3d", 0.8379, 0.1621, 0.7713]]}}, "values": {"formation_energy_eV_per_atom": -0.949, "energy_above_hull_meV_per_atom": 14, "cohesive_energy_eV_per_atom": 2.86, "band_gap_eV": 2.54, "gap_is_direct": false, "least_direct_gap_eV": 2.6, "density_g_per_cm3": 4.99, "volume_Å3_per_atom": 29.74, "magnetic_order": "none", "dimensions_of_bonding": 2, "is_polar": true, "nearest_neighbours_Å": {"In–Se": 2.63, "In–Br": 2.7}, "neighbours": {"In": "1 Se at 2.63 Å and 5 Br (2 at 2.70, 2 at 2.72 and 1 at 2.84 Å) [InSeBr₅ octahedron, angles 85 to 93°]", "Se": "3 In at 2.63 Å", "Br1": "3 In at 2.84 Å", "Br2": "2 In at 2.70 Å (98° apart)", "Br3": "2 In at 2.72 Å (85° apart)"}, "shortest_distances_of_other_pairs_Å": {"In–In": 3.69}, "lowest_mixture_of_other_formulas": [{"formula": "InBr3", "space_group": "C2/m", "share_of_atoms": 0.727, "formation_energy_eV_per_atom": -1.007, "structure_is_from": "the Materials Project"}, {"formula": "InSeBr", "space_group": "P2_1/c", "share_of_atoms": 0.273, "formation_energy_eV_per_atom": -0.847, "structure_is_by_analogy": true}], "energy_above_that_mixture_meV_per_atom": 14}, "notes_on_the_results": {"notes": ["DFT reaches this structure both by itself and after a learned potential has taken the relaxation's first steps. No distortion of lower symmetry was looked for, except any that an order of spins or orbitals brings, so the crystal may be unstable against one.", "Through its 1 Se and 5 Br, In shares edges with 4 In.", "The strongest bonds, judged by their lengths, form layers, and the shortest contact between those is Se–Br at 3.81 Å.", "Another structure of this formula, one from Alexandria in space group Cm, lies 1 meV per atom above the crystal, which counts as a tie, and has nearly the same volume.", "No moments survive from a start with parallel spins.", "The band gap is indirect, from K to Γ. The least direct gap lies at Γ."]}, "run_times": {"relaxation_and_ground_state": ["r²SCAN+rVV10 single point, 2 runs (11 atoms, 36 k-points, spin-polarised): 15 to 17 s each on 4 vCPUs (AMD EPYC).", "r²SCAN+rVV10 relaxation, 3 runs (11 atoms): from 17 s (18 k-points, 6 steps) to 20 s (36 k-points, 6 steps) on 4 vCPUs (AMD EPYC), summing to 54 s.", "r²SCAN+rVV10 relaxation (11 atoms, 150 k-points, 2 steps): 8 s on 16 vCPUs (Intel Xeon).", "r²SCAN+rVV10 single point with band energies (11 atoms, 36 k-points, bands at 52 k-points): 9 s on 16 vCPUs (AMD EPYC).", "r²SCAN+rVV10 single point with band energies (11 atoms, 36 k-points, bands at 18 k-points): 23 s on 4 vCPUs (Intel Xeon).", "Together these used 12 vCPU-minutes."]}}